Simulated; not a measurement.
{"formula": "C9H9Br3N2O3", "space_group": "P-1", "property": "electric field gradients and quadrupole couplings", "method": {"name": "r²SCAN+rVV10", "program": "dft", "known_error": "In our tests on 74 crystals, 83 quadrupole couplings of various elements lay typically 10% from the measured ones, and within 25% four times in five, though small ones can be far off."}, "notes": ["The gradients are for atoms at rest. Vzz is the tensor's principal value of largest size. A coupling is the size of eQVzz/h, for the isotope's tabulated quadrupole moment Q (Stone, IAEA, INDC(NDS)-0833, 2021). A site's number counts its element's sites in the structure's order.", "Our tests had no ²H, and no ¹⁴N in a molecule. Where water or a CH₃, NH₃ or NH₄ group turns, a measured coupling is an average, and can be far smaller.", "The remaining notes are on the crystal's structure and ground state.", "In a crystal of molecules, the gap in r²SCAN+rVV10 was typically 35 to 45% narrower than by G₀W₀ in our tests."], "caution": "Some of these results are doubtful; see the notes after them.", "structure": {"cell": {"a": 8.853, "b": 9.07, "c": 9.088, "alpha": 70.42, "beta": 63.18, "gamma": 75.48}, "sites": [["C", "2i", 0.014, 0.1374, 0.3017], ["C", "2i", 0.1628, 0.2013, 0.2881], ["C", "2i", 0.2768, 0.2722, 0.7291], ["C", "2i", 0.2915, 0.8432, 0.5338], ["C", "2i", 0.3495, 0.3702, 0.7614], ["C", "2i", 0.3864, 0.8919, 0.9534], ["C", "2i", 0.4432, 0.7668, 0.4192], ["C", "2i", 0.4626, 0.1927, 0.164], ["C", "2i", 0.4735, 0.654, 0.3332], ["H", "2i", 0.0101, 0.173, 0.1753], ["H", "2i", 0.0324, 0.0085, 0.3376], ["H", "2i", 0.129, 0.7132, 0.5362], ["H", "2i", 0.2707, 0.8725, 0.9511], ["H", "2i", 0.3834, 0.1027, 0.586], ["H", "2i", 0.3774, 0.8505, 0.084], ["H", "2i", 0.3932, 1.0184, 0.9116], ["H", "2i", 0.4537, 0.3204, 0.1126], ["H", "2i", 0.4642, 0.1649, 0.2898], ["O", "2i", 0.1468, 0.297, 0.3621], ["O", "2i", 0.303, 0.9445, 0.5913], ["O", "2i", 0.3094, 0.1398, 0.1858], ["N", "2i", 0.1393, 0.8015, 0.5749], ["N", "2i", 0.4012, 0.1914, 0.6213], ["Br", "2i", 0.0486, 0.249, 0.8082], ["Br", "2i", 0.235, 0.5059, 0.9034], ["Br", "2i", 0.3174, 0.5438, 0.3405]], "relaxed_in": "r²SCAN+rVV10", "starting_structure": "a measured one from the Crystallography Open Database"}, "values": {"sites": {"C1": {"Vzz_1e21_V_per_m2": 2.66, "asymmetry": 0.31}, "C2": {"Vzz_1e21_V_per_m2": 3.43, "asymmetry": 0.9}, "C3": {"Vzz_1e21_V_per_m2": 2.47, "asymmetry": 0.1}, "C4": {"Vzz_1e21_V_per_m2": 2.92, "asymmetry": 0.36}, "C5": {"Vzz_1e21_V_per_m2": 2.71, "asymmetry": 0.05}, "C6": {"Vzz_1e21_V_per_m2": 0.74, "asymmetry": 0.42}, "C7": {"Vzz_1e21_V_per_m2": 1.9, "asymmetry": 0.18}, "C8": {"Vzz_1e21_V_per_m2": 5.24, "asymmetry": 0.09}, "C9": {"Vzz_1e21_V_per_m2": 2.31, "asymmetry": 0.57}, "H1": {"Vzz_1e21_V_per_m2": 2.61, "asymmetry": 0.07, "isotope": "2H", "quadrupole_coupling_size_MHz": 0.181, "highest_NQR_line_MHz": 0.138}, "H2": {"Vzz_1e21_V_per_m2": 2.67, "asymmetry": 0.07, "isotope": "2H", "quadrupole_coupling_size_MHz": 0.184, "highest_NQR_line_MHz": 0.142}, "H3": {"Vzz_1e21_V_per_m2": 3.39, "asymmetry": 0.19, "isotope": "2H", "quadrupole_coupling_size_MHz": 0.235, "highest_NQR_line_MHz": 0.187}, "H4": {"Vzz_1e21_V_per_m2": 2.82, "asymmetry": 0.03, "isotope": "2H", "quadrupole_coupling_size_MHz": 0.195, "highest_NQR_line_MHz": 0.147}, "H5": {"Vzz_1e21_V_per_m2": 2.8, "asymmetry": 0.15, "isotope": "2H", "quadrupole_coupling_size_MHz": 0.193, "highest_NQR_line_MHz": 0.152}, "H6": {"Vzz_1e21_V_per_m2": 2.83, "asymmetry": 0.03, "isotope": "2H", "quadrupole_coupling_size_MHz": 0.195, "highest_NQR_line_MHz": 0.148}, "H7": {"Vzz_1e21_V_per_m2": 2.84, "asymmetry": 0.02, "isotope": "2H", "quadrupole_coupling_size_MHz": 0.196, "highest_NQR_line_MHz": 0.148}, "H8": {"Vzz_1e21_V_per_m2": 2.68, "asymmetry": 0.08, "isotope": "2H", "quadrupole_coupling_size_MHz": 0.185, "highest_NQR_line_MHz": 0.143}, "H9": {"Vzz_1e21_V_per_m2": 2.7, "asymmetry": 0.08, "isotope": "2H", "quadrupole_coupling_size_MHz": 0.186, "highest_NQR_line_MHz": 0.143}, "O1": {"Vzz_1e21_V_per_m2": -14.6, "asymmetry": 0.02, "isotope": "17O", "quadrupole_coupling_size_MHz": 9.05, "highest_NQR_line_MHz": 2.72}, "O2": {"Vzz_1e21_V_per_m2": -14.0, "asymmetry": 0.54, "isotope": "17O", "quadrupole_coupling_size_MHz": 8.69, "highest_NQR_line_MHz": 2.48}, "O3": {"Vzz_1e21_V_per_m2": 14.9, "asymmetry": 0.36, "isotope": "17O", "quadrupole_coupling_size_MHz": 9.23, "highest_NQR_line_MHz": 2.7}, "N1": {"Vzz_1e21_V_per_m2": -8.22, "asymmetry": 0.32, "isotope": "14N", "quadrupole_coupling_size_MHz": 4.06, "highest_NQR_line_MHz": 3.37}, "N2": {"Vzz_1e21_V_per_m2": -5.03, "asymmetry": 0.62, "isotope": "14N", "quadrupole_coupling_size_MHz": 2.48, "highest_NQR_line_MHz": 2.25}, "Br1": {"Vzz_1e21_V_per_m2": 80.7, "asymmetry": 0.06, "Vzz_axis": "towards a neighbouring C", "isotope": "79Br", "quadrupole_coupling_size_MHz": 603, "highest_NQR_line_MHz": 301}, "Br2": {"Vzz_1e21_V_per_m2": 80.1, "asymmetry": 0.07, "Vzz_axis": "towards a neighbouring C", "isotope": "79Br", "quadrupole_coupling_size_MHz": 598, "highest_NQR_line_MHz": 299}, "Br3": {"Vzz_1e21_V_per_m2": 80.0, "asymmetry": 0.05, "Vzz_axis": "towards a neighbouring C", "isotope": "79Br", "quadrupole_coupling_size_MHz": 597, "highest_NQR_line_MHz": 299}}}, "ground_state": {"method": "r²SCAN+rVV10", "program": "dft", "energy_above_hull_meV_per_atom": 284, "magnetic_order": "none"}, "notes_on_the_results": {"notes": ["By Löwdin's projections, Br1's p orbital along the axis of Vzz holds 1.16 electrons, and the two across it 1.93 each on average; Br2's p orbital along the axis of Vzz holds 1.17 electrons, and the two across it 1.94 each on average; Br3's p orbital along the axis of Vzz holds 1.14 electrons, and the two across it 1.92 each on average. These counts move charge from anions to cations, so they compare only between sites with like neighbours, and to about 0.03 electron. In our tests such counts followed large changes of a gradient, but not always those of about 10%.", "Where the asymmetry is near 1, Vzz's sign and axis say little.", "The remaining notes are on the crystal's structure and ground state.", "Its volume ends 7% smaller than in the measured structure from which it began. The calculation leaves out thermal and zero-point expansion."]}, "run_times": {"this_property": ["r²SCAN+rVV10 single point with electric field gradients (52 atoms, 72 k-points): 40 s on 16 vCPUs (Intel Xeon).", "r²SCAN+rVV10 single point (52 atoms, 72 k-points): 65 s on 16 vCPUs (Intel Xeon).", "Together these used 28 vCPU-minutes."]}}